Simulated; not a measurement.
{"formula": "Sr2CaSn9", "space_group": "P4/mmm", "property": "relaxed structure and formation energy", "method": {"name": "r²SCAN", "program": "dft", "known_error": "On alloys and other crystals with few anions or none in our tests, it missed measured formation enthalpies by 0.05 eV per atom and volumes by 1.5% on average. Its competing phases and elements may have used any of our builds. Put on one zero, their energies agreed within 0.13 meV per atom in nine of ten, but about one magnetic run in fifty ended in another state."}, "notes": ["A learned potential took the relaxation's first steps, and DFT finished it. No distortion of lower symmetry was looked for, except any that an order of spins or orbitals brings, so the crystal may be unstable against one.", "The values with spin–orbit coupling rest on a further run, with no atom moved. All the others leave it out.", "The hull is built from a list of measured and predicted phases of these elements, in the same method. Most of those were relaxed by a learned potential and then loosely by DFT, which in a few left the potential's cell as it was.", "The states at the Fermi level are averaged over about 0.1 eV.", "A label such as Sn1 counts that element's sites, in the structure's order.", "The formation energy is relative to fcc Sr (ferromagnetic in r²SCAN, unlike the real metal; the moments lower that metal by about 8 meV per Sr atom), fcc Ca and grey Sn.", "Our list of phases has no other structure of this formula, so none was compared.", "r²SCAN puts grey tin, the reference for Sn, about 0.1 eV per atom too far below white tin, the metal (against the real difference in Mehl et al., arXiv:2010.07168). So a metal's formation energy can be about 0.1 eV too high for each Sn atom, as our fit to measured intermetallics also finds, with a wide scatter. That changes its energy above the hull only where elemental Sn is a competing phase."], "values": {"formation_energy_eV_per_atom": -0.362, "energy_above_hull_meV_per_atom": 77, "cohesive_energy_eV_per_atom": 3.28, "band_gap_eV": 0.0, "states_at_fermi_level_per_eV_per_atom": 0.22, "unenhanced_sommerfeld_coefficient_mJ_per_K2_per_mol_of_atoms": 0.52, "density_g_per_cm3": 6.38, "volume_Å3_per_atom": 27.85, "magnetic_order": "none", "formation_energy_with_spin_orbit_eV_per_atom": -0.362, "band_gap_with_spin_orbit_eV": 0.0, "states_at_fermi_level_with_spin_orbit_per_eV_per_atom": 0.23, "dimensions_of_bonding": 3, "is_polar": false, "nearest_neighbours_Å": {"Ca–Sn": 3.35, "Sn–Sn": 3.35, "Sr–Sn": 3.4}, "neighbours": {"Sr": "12 Sn (4 at 3.40 and 8 at 3.43 Å) [cuboctahedron]", "Ca": "12 Sn (8 at 3.35 and 4 at 3.40 Å) [cuboctahedron]", "Sn1": "8 Sn at 3.35 Å and 4 Ca at 3.40 Å", "Sn2": "8 Sn (4 at 3.40 and 4 at 3.42 Å) and 4 Sr at 3.43 Å", "Sn3": "4 Sr at 3.40 Å and 8 Sn (4 at 3.42 and 4 at 3.44 Å) [cuboctahedron]", "Sn4": "2 Ca at 3.35 Å, 8 Sn (2 at 3.35, 4 at 3.40 and 2 at 3.44 Å) and 2 Sr at 3.43 Å [cuboctahedron]"}, "lowest_mixture_of_other_formulas": [{"formula": "SrSn2", "space_group": "P6_3mc", "share_of_atoms": 0.5, "formation_energy_eV_per_atom": -0.604, "structure_is_by_analogy": true}, {"formula": "CaSn2", "space_group": "R-3m", "share_of_atoms": 0.25, "formation_energy_eV_per_atom": -0.548, "structure_is_by_analogy": true}, {"formula": "Sn", "share_of_atoms": 0.25}], "energy_above_that_mixture_meV_per_atom": 77}, "structure": {"cell": {"a": 4.808, "c": 14.46}, "sites": [["Sr", "2g", 0, 0, 0.3309], ["Ca", "1a", 0, 0, 0], ["Sn", "1c", 0.5, 0.5, 0], ["Sn", "2e", 0, 0.5, 0.5], ["Sn", "2h", 0.5, 0.5, 0.3316], ["Sn", "4i", 0, 0.5, 0.1615]], "relaxed_in": "r²SCAN", "before_relaxation": {"source": "a calculated one from the Alexandria database", "space_group": "P4/mmm", "cell": {"a": 4.833, "c": 14.465}, "sites": [["Sr", "2g", 0, 0, 0.331], ["Ca", "1a", 0, 0, 0], ["Sn", "1c", 0.5, 0.5, 0], ["Sn", "2e", 0, 0.5, 0.5], ["Sn", "2h", 0.5, 0.5, 0.3316], ["Sn", "4i", 0, 0.5, 0.1617]]}}, "notes_on_the_results": {"notes": ["The relaxed crystal is itself among the listed phases, one from Alexandria.", "No moments survive from a start with parallel spins."]}, "run_times": {"relaxation_and_ground_state": ["The learned potential PET-MAD, first guess at the structure, which DFT may not use (12 atoms): 17 s on 4 vCPUs (AMD EPYC).", "r²SCAN single point, 4 runs (12 atoms): from 11 s (100 k-points, light settings) to 23 s (256 k-points) on 4 vCPUs (AMD EPYC), summing to 66 s.", "r²SCAN relaxation, 2 runs (12 atoms): 10 s (128 k-points, 3 steps) and 13 s (256 k-points, 4 steps) on 16 vCPUs (AMD EPYC).", "r²SCAN single point with band energies (12 atoms, 128 k-points, bands at 85 k-points): 15 s on 16 vCPUs (AMD EPYC).", "r²SCAN single point with density of states (12 atoms, 50 k-points, 400-point k-mesh for the density of states): 25 s on 4 vCPUs (AMD EPYC).", "r²SCAN+SOC single point with density of states (12 atoms, 50 k-points, 400-point k-mesh for the density of states): 26 s on 16 vCPUs (AMD EPYC).", "Together these used 24 vCPU-minutes."]}}